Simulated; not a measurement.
{"formula": "Ti5O9", "space_group": "P-1", "property": "band gap and magnetic moments under pressure", "method": {"name": "r²SCAN+U (U = 1.4 eV on Ti), from cells of slightly less and more volume with the shape and atoms relaxed, at 0 K", "program": "dft", "known_error": "In our tests of r²SCAN on nine mostly stiff crystals without moments, the gap's dE/d ln V was on average 1.0 eV from the measured one and its dE/dP 7 meV per GPa, though a soft crystal's error per GPa can be many times that, and those tests say nothing of a magnet's slopes."}, "notes": ["The remaining notes are on the crystal's structure and ground state.", "r²SCAN+U can choose the wrong magnetic order, or give one to a crystal that really has none.", "A U can give moments to a compound with one d electron that really has none, as it does the metal SrVO₃, and VO₂, whose ions really pair."], "caution": "Some of these results are doubtful; see the notes after them.", "values": {"gap_slope_with_pressure_meV_per_GPa": null, "gap_slope_with_log_volume_eV": null, "least_direct_gap_slope_with_log_volume_eV": null, "log_moment_slope_with_log_volume": 0.22, "hydrostatic_bulk_modulus_GPa": 186}, "structure": {"cell": {"a": 5.636, "b": 7.122, "c": 8.49, "alpha": 69.95, "beta": 75.2, "gamma": 71.5}, "sites": [["Ti", "1a", 0, 0, 0], ["Ti", "1c", 0, 0.5, 0], ["Ti", "2i", 0.269, 0.1769, 0.5775], ["Ti", "2i", 0.2775, 0.6747, 0.5829], ["Ti", "2i", 0.3544, 0.648, 0.2084], ["Ti", "2i", 0.3469, 0.1473, 0.2033], ["O", "2i", 0.0062, 0.6983, 0.7608], ["O", "2i", 0.0672, 0.6974, 0.4148], ["O", "2i", 0.0917, 0.6947, 0.0838], ["O", "2i", 0.2703, 0.9555, 0.1391], ["O", "2i", 0.2908, 0.9893, 0.7904], ["O", "2i", 0.3103, 0.9772, 0.4563], ["O", "2i", 0.3792, 0.3468, 0.9819], ["O", "2i", 0.4053, 0.3487, 0.3248], ["O", "2i", 0.423, 0.3618, 0.6323]], "relaxed_in": "r²SCAN+U (U = 1.4 eV on Ti)", "starting_structure": "a calculated one from the Open Quantum Materials Database"}, "ground_state": {"method": "r²SCAN+U", "program": "dft", "energy_above_hull_meV_per_atom": 2, "band_gap_eV": 0.7, "magnetic_order": "antiferromagnetic"}, "notes_on_the_results": {"notes": ["With 2% less and more volume (steps of 0.02 in ln V), and the shape and atoms relaxed, in the same magnetic order, the pressure changes by +3.89 and −3.55 GPa, which is a bulk modulus of 186 GPa. Each 1% of volume changes a by 0.37%, b by 0.37% and c by 0.32%, and the angles too.", "The r²SCAN+U gap changes by −51 meV when squeezed and by +62 meV when stretched. Those make no single slope. The squeezed side alone gives a dE/d ln V of 2.54 eV and the stretched side 3.11, and neither counts as a result.", "The least direct gap changes by −59 meV when squeezed and by +68 meV when stretched. Those make no single slope. The squeezed side alone gives a dE/d ln V of 2.96 eV and the stretched side 3.38, and neither counts as a result.", "The integral of the spin density's size, which is 0.16 μB per atom, changes by −0.47% when squeezed and by +0.42% when stretched, so d ln m/d ln V is 0.22."]}, "run_times": {"this_property": ["r²SCAN+U relaxation in a fixed cell, 9 runs (56 atoms, 80 k-points, spin-polarised): from 7.8 min (6 steps) to 29 min (8 steps) on 16 vCPUs, summing to 1.9 h.", "r²SCAN+U single point with band energies, 3 runs (56 atoms, 80 k-points, bands at 56 k-points, spin-polarised): 2.0 to 2.8 min each on 16 vCPUs (AMD EPYC), summing to 7.2 min.", "Together these used 32 vCPU-hours."]}}